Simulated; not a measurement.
{"formula": "EuNi2P2", "space_group": "I4/mmm", "property": "optical response and colour of a metal", "method": {"name": "r²SCAN", "program": "dft", "known_error": "In our tests on 21 metals, its reflectance near 633 nm missed the measured one by 4 percentage points in the median, but by 19 to 28 in copper, TiN and AuAl₂, and in an earlier test by 38 in VN."}, "notes": ["The spectrum is that of independent particles, without local fields or spin–orbit coupling. The free electrons' damping isn't calculated, but taken as 0.1 eV. The transitions between bands are smeared by 0.1 eV, and their lifetimes, which would smooth peaks and dips, are left out.", "A reflectance is a flat surface's at normal incidence, and the colour is that of its mirror reflection in daylight. They and ε are means over polarisations. The film is free-standing and has that mean ε, and the sunlight is AM1.5G. The sphere is far smaller than the wavelength, and a value for a range is a mean over photon energy.", "These are the figures of the magnetic order that is given, and can change much with that order. The plasma energy and colour can be far off if the moments are false. r²SCAN misplaces the f levels of Eu, so the transitions from or to them are unreliable.", "The lowest plasmon is taken as the first energy at which ε₁ rises through zero with an ε₂ under 2, or under 5 if that zero is sharp. The strongest peak of energy loss can lie far higher. Over 8 eV ε₁ often grazes zero, so the plasmon can be many eV wide, and another zero could have counted. Its energy hasn't been tested against measurement.", "The remaining notes are on the crystal's structure and ground state.", "r²SCAN puts Eu's filled 4f levels too high, which narrows the gap of a compound of divalent Eu or closes it, and its volume can be 5% too small.", "r²SCAN can choose the wrong magnetic order in a metal."], "structure": {"cell": {"a": 3.928, "c": 9.483}, "sites": [["Eu", "2a", 0, 0, 0], ["Ni", "4d", 0, 0.5, 0.25], ["P", "4e", 0, 0, 0.3717]], "relaxed_in": "r²SCAN", "starting_structure": "a measured one from the Crystallography Open Database"}, "values": {"unscreened_plasma_energy_of_free_electrons_eV": 3.57, "least_unscreened_plasma_energy_over_polarisations_eV": 3.32, "polarisation_of_plasmon_and_onset": "none, as they are those of the mean ε", "lowest_plasmon_eV": 17.62, "interband_onset_eV": null, "reflectance_percent": {"450 nm": 44, "550 nm": 46, "633 nm": 47, "650 nm": 47}, "permittivity_at_633_nm": {"ε1": 0.65, "ε2": 13}, "interband_ε2": {"0.5 eV": 55, "0.75 eV": 42, "1 eV": 26, "1.25 eV": 19, "1.5 eV": 16, "2 eV": 13, "3 eV": 7.1, "5 eV": 7.0}, "colour_CIELAB": {"L*": 74, "a*": -1, "b*": 3, "C*": 3}, "sunlight_absorbed_by_an_opaque_piece_percent": 47, "daylight_through_a_10_nm_film_percent": 34, "width_of_hyperbolic_range_eV": 0.0, "absorption_of_a_small_sphere_in_water_um2_per_um3": {"400 to 700 nm": 21, "700 to 1350 nm": 7.6}, "mean_interband_ε2_from_800_to_2500_nm": 30}, "measured": ["Measured: plasma energy 3.9 eV (single crystal, infrared reflectivity)."], "ground_state": {"method": "r²SCAN", "program": "dft", "energy_above_hull_meV_per_atom": 0, "magnetic_order": "antiferromagnetic"}, "notes_on_the_results": {"notes": ["The free electrons' plasma energy is 3.57 eV (3.7 across c and 3.3 along c). The mean ε₁ first rises through zero at 1.88 eV, but with an ε₂ of 13 that is too damped to count as a plasmon. The lowest zero that is sharp, or has little loss, is the plasmon at 17.62 eV.", "Up to 8 eV, the mean ε₂ of the transitions between bands has a local peak of 9.8 at 4.0 eV. It is already over 1 at 0.3 eV, the lowest energy that is looked at, so no onset is given. A clear window, in which it stays under 1 just above the plasmon, is looked for only where the plasmon lies under 5 eV.", "At 633 nm, by axis, ε is 4.1 + 12i across c and −6.3 + 16i along c. Depending on the polarisation, it reflects 41% across c and 59% along c, a contrast of 19 points by the unrounded values.", "Between 0.5 and 5 eV, a small sphere of it in water absorbs with its most prominent peak at 2.97 eV, where its cross-section for each volume is 34 μm² per μm³ and ε is −1.6 + 5.5i for the polarisation that absorbs most. By 5 eV that cross-section has risen further, to 44. The sphere's plasmon needs ε₁ near −3.5 and a small ε₂.", "From 1.41 eV to 3.09 eV, ε₁ is negative for one polarisation and positive for another, and that is the widest of several such stretches. But to count as hyperbolic it has to be larger in size than ε₂ in both, and no such range is 0.05 eV wide. Within that stretch it comes nearest at 2.00 eV, where ε is 4.2 + 12i across c and −6.2 + 15i along c."]}, "run_times": {"this_property": ["r²SCAN single point with independent-particle optics (10 atoms, 600 k-points, 90 empty bands, spin-polarised): 40 min on 4 vCPUs (AMD EPYC)."]}}